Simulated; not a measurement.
{"formula": "BaSrZnO3", "space_group": "Cmcm", "property": "refractive index and optical absorption", "method": {"name": "r²SCAN by independent particles, moved to HSE06's gap, without excitons, local fields, phonons or spin–orbit coupling", "program": "dft", "known_error": "In our tests on 54 crystals with direct gaps over 1.2 eV, it missed the refractive index measured below the gap by 3% on average, while Abbe numbers were about a quarter too high, and absorption near the edge was often only half the measured."}, "notes": ["The onsets share the error of HSE06's gap. In our tests on 31 oxides and halides of Zn, Cd, Ga, In, Ge, Sn or Sb, HSE06's gap was nearly always narrower than the measured one, by 0.55 eV on average.", "The remaining notes are on the crystal's structure and ground state.", "The gap in r²SCAN is typically 20 to 30% too narrow, by our tests."], "structure": {"cell": {"a": 3.561, "b": 11.847, "c": 10.128}, "sites": [["Ba", "4c", 0, 0.242, 0.25], ["Sr", "4a", 0, 0, 0], ["Zn", "4c", 0, 0.517, 0.25], ["O", "4c", 0, 0.9285, 0.25], ["O", "8f", 0, 0.3805, 0.6009]], "relaxed_in": "r²SCAN", "starting_structure": "a calculated one from the Alexandria database"}, "values": {"refractive_index_at_long_wavelengths": 1.86, "electronic_permittivity": 3.48, "refractive_index_at_589_nm": 1.91, "refractive_index_at_589_nm_by_polarisation": {"along a": 1.94, "along b": 1.9, "along c": 1.88}, "birefringence_at_long_wavelengths": 0.059, "birefringence_at_589_nm": 0.063, "abbe_number": 28, "onset_of_direct_absorption_at_1_per_μm_eV": 3.84, "onset_above_band_gap_eV": 0.03, "onset_of_direct_absorption_at_10_per_μm_eV": 4.96, "direct_absorption_at_589_nm_per_μm": 0, "efficiency_of_an_ideal_solar_cell_0.5_μm_thick_by_direct_absorption_percent": 0.2}, "ground_state": {"method": "r²SCAN", "program": "dft", "energy_above_hull_meV_per_atom": 88, "magnetic_order": "none"}, "notes_on_the_results": {"notes": ["Every transition is moved up by 1.00 eV, which makes the least direct gap 3.81 eV, as in HSE06. That is also its band gap.", "The transition across r²SCAN's least direct gap, at Γ, is allowed: its Kane energy 2|p|²/m is 2.75 eV, as a mean over polarisations (4.6 along a, 0.00 along b and 3.7 along c). That is summed over the 2 transitions within about 0.03 eV of the lowest.", "Some polarisation reaches 1 per μm at 3.82 eV, and at 4.05 eV all of them do, a spread of 0.24 eV. By axis, it is first reached at 3.85 eV along a, 4.05 eV along b and 3.82 eV along c.", "Up to 11 eV, the mean ε₂, smoothed by 0.1 eV, has peaks of 3.9 at 7.3 eV and 3.4 at 9.8 eV."]}, "run_times": {"this_property": ["HSE06 single point with band energies (12 atoms, 81 k-points, bands at 6 k-points): 21 s on 16 vCPUs (AMD EPYC).", "r²SCAN single point with independent-particle optics (12 atoms, 96 k-points, 113 bands, k·p interpolation between the k-points): 58 s on 4 vCPUs (AMD EPYC).", "r²SCAN single point with independent-particle optics (12 atoms, 96 k-points, 1 k-point for the optics, 42 empty bands): 21 s on 4 vCPUs (AMD EPYC).", "Together these used 11 vCPU-minutes."]}}